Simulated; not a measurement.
{"series": "Capture at the (0/-1) level of La on a cation's site, in several hosts", "what_changes": "the host", "about": "These values are gathered from the members' own records, and the series may have further members that aren't given here. A pair of members is compared in the methods that have both. The methods disagree on it if two put it in opposite orders, each by more than any stated margin, and it's otherwise too close to tell if one is within that margin. Signs are counted likewise. A percentage is null where the mean size is within the margin. Agreement between methods doesn't show that they're right.", "quantities": [{"quantity": "the level above the valence band, in eV", "methods_and_checks": ["DFT, in supercells of 120 to 224 sites, with the screened hybrid HSE06, r²SCAN with 1/ε∞ of exact exchange (DD-r²SCAN), the middle-range hybrid HISS and plain r²SCAN. Each has its own band edges and its own curves, along the line between the two charges' minima. A small v is a vacancy. HSE06's levels passed their lab check, missing 55 measured ones, mostly in Si, Ge and GaN, by 0.13 eV on average (10% of the gap), while HISS's and r²SCAN's failed it. HSE06's differences within a host missed by 0.14 eV, nearly their own mean size, its only three in oxides were about 0.4 eV too shallow, and no gate oxide or silicon nitride was checked."], "members": [{"member": "La_Zr in monoclinic ZrO₂", "note": "Its own record has further notes. The search for starts, in HSE06 or r²SCAN, met a state well under its own lowest La_Zr(0), at this charge or another, in which the host had rearranged further or another defect had formed. That state wasn't taken as a start.", "HSE06": 0.77, "DD-r²SCAN": 1.14, "r²SCAN": 0.17}, {"member": "La_Hf in Hf₀.₅Zr₀.₅O₂ in hafnia's polar orthorhombic form, with Hf and Zr in alternate (001) planes", "note": "Its own record has further notes. The search for starts, in HSE06 or r²SCAN, met a state well under its own lowest La_Hf(0), at this charge or another, in which the host had rearranged further or another defect had formed. That state wasn't taken as a start.", "HSE06": 0.75, "DD-r²SCAN": 1.11, "r²SCAN": 0.16}, {"member": "La_Zr in Hf₀.₅Zr₀.₅O₂ in hafnia's polar orthorhombic form, with Hf and Zr in alternate (001) planes", "note": "Its own record has further notes. The search for starts, in HSE06 or r²SCAN, met a state well under its own lowest La_Zr(0), at this charge or another, in which the host had rearranged further or another defect had formed. That state wasn't taken as a start.", "HSE06": 0.75, "DD-r²SCAN": 1.11, "r²SCAN": 0.15}, {"member": "La_Hf in monoclinic HfO₂", "HSE06": 0.76, "DD-r²SCAN": 1.2, "r²SCAN": 0.16}, {"member": "La_Hf in polar orthorhombic HfO₂", "note": "Its own record has further notes.", "HSE06": 0.76, "DD-r²SCAN": 1.16, "r²SCAN": 0.16}, {"member": "La_Zr in zircon, ZrSiO₄", "HSE06": 0.5}, {"member": "La_Hf in hafnon, HfSiO₄", "HSE06": 0.53, "DD-r²SCAN": 1.21}]}, {"quantity": "the mean of the two charges' relaxation energies, in eV", "methods_and_checks": ["DFT, in supercells of 120 to 224 sites, with the screened hybrid HSE06, r²SCAN with 1/ε∞ of exact exchange (DD-r²SCAN), the middle-range hybrid HISS and plain r²SCAN. Each has its own band edges and its own curves, along the line between the two charges' minima. A small v is a vacancy. These missed their lab check: 20 in HSE06, mostly in GaN, were too large by 0.17 eV on average (53% of their mean), as an offset and not a factor, though changes within a host were good to 28%."], "members": [{"member": "La_Zr in monoclinic ZrO₂", "note": "Its own record has further notes. HSE06's, DD-r²SCAN's and r²SCAN's rest on an extended curve.", "DD-r²SCAN": 1.41}, {"member": "La_Hf in Hf₀.₅Zr₀.₅O₂ in hafnia's polar orthorhombic form, with Hf and Zr in alternate (001) planes", "note": "Its own record has further notes. HSE06's, DD-r²SCAN's and r²SCAN's rest on an extended curve.", "HSE06": 1.25, "DD-r²SCAN": 1.3, "r²SCAN": 0.92}, {"member": "La_Zr in Hf₀.₅Zr₀.₅O₂ in hafnia's polar orthorhombic form, with Hf and Zr in alternate (001) planes", "note": "Its own record has further notes. HSE06's, DD-r²SCAN's and r²SCAN's rest on an extended curve.", "DD-r²SCAN": 1.4}, {"member": "La_Hf in monoclinic HfO₂", "note": "HSE06's, DD-r²SCAN's and r²SCAN's rest on an extended curve."}, {"member": "La_Hf in polar orthorhombic HfO₂", "note": "Its own record has further notes. HSE06's, DD-r²SCAN's and r²SCAN's rest on an extended curve.", "HSE06": 1.3, "DD-r²SCAN": 1.39}, {"member": "La_Zr in zircon, ZrSiO₄", "note": "HSE06's rests on an extended curve."}, {"member": "La_Hf in hafnon, HfSiO₄", "note": "HSE06's rests on an extended curve."}]}, {"quantity": "the classical barrier to capturing an electron, in eV, where the level is in the gap and the curves give one under 2.5", "methods_and_checks": ["DFT, in supercells of 120 to 224 sites, with the screened hybrid HSE06, r²SCAN with 1/ε∞ of exact exchange (DD-r²SCAN), the middle-range hybrid HISS and plain r²SCAN. Each has its own band edges and its own curves, along the line between the two charges' minima. A small v is a vacancy. These missed their lab check: half of 16 in HSE06 were 0.12 to 2.3 eV where the measured activation energy is under 0.09, so a high one doesn't show that the real capture is slow."], "members": [{"member": "La_Zr in monoclinic ZrO₂", "note": "Its own record has further notes."}, {"member": "La_Hf in Hf₀.₅Zr₀.₅O₂ in hafnia's polar orthorhombic form, with Hf and Zr in alternate (001) planes", "note": "Its own record has further notes."}, {"member": "La_Zr in Hf₀.₅Zr₀.₅O₂ in hafnia's polar orthorhombic form, with Hf and Zr in alternate (001) planes", "note": "Its own record has further notes."}, {"member": "La_Hf in monoclinic HfO₂"}, {"member": "La_Hf in polar orthorhombic HfO₂", "note": "Its own record has further notes. HSE06's, DD-r²SCAN's, HISS's and r²SCAN's rest on an extended curve."}, {"member": "La_Zr in zircon, ZrSiO₄"}, {"member": "La_Hf in hafnon, HfSiO₄", "note": "HSE06's is over 2.5."}]}, {"quantity": "the classical barrier to capturing a hole, in eV, where the level is in the gap and the curves give one under 2.5", "methods_and_checks": ["DFT, in supercells of 120 to 224 sites, with the screened hybrid HSE06, r²SCAN with 1/ε∞ of exact exchange (DD-r²SCAN), the middle-range hybrid HISS and plain r²SCAN. Each has its own band edges and its own curves, along the line between the two charges' minima. A small v is a vacancy. These missed their lab check: half of 16 in HSE06 were 0.12 to 2.3 eV where the measured activation energy is under 0.09, so a high one doesn't show that the real capture is slow."], "members": [{"member": "La_Zr in monoclinic ZrO₂", "note": "Its own record has further notes. HSE06's, DD-r²SCAN's and r²SCAN's rest on an extended curve.", "HSE06": 0.03, "DD-r²SCAN": 0.0}, {"member": "La_Hf in Hf₀.₅Zr₀.₅O₂ in hafnia's polar orthorhombic form, with Hf and Zr in alternate (001) planes", "note": "Its own record has further notes. HSE06's, DD-r²SCAN's and r²SCAN's rest on an extended curve.", "HSE06": 0.03, "DD-r²SCAN": 0.0}, {"member": "La_Zr in Hf₀.₅Zr₀.₅O₂ in hafnia's polar orthorhombic form, with Hf and Zr in alternate (001) planes", "note": "Its own record has further notes. HSE06's, DD-r²SCAN's and r²SCAN's rest on an extended curve.", "HSE06": 0.03, "DD-r²SCAN": 0.0}, {"member": "La_Hf in monoclinic HfO₂", "note": "HSE06's, DD-r²SCAN's and r²SCAN's rest on an extended curve.", "HSE06": 0.03, "DD-r²SCAN": 0.0}, {"member": "La_Hf in polar orthorhombic HfO₂", "note": "Its own record has further notes. HSE06's, DD-r²SCAN's and r²SCAN's rest on an extended curve.", "HSE06": 0.03, "DD-r²SCAN": 0.0}, {"member": "La_Zr in zircon, ZrSiO₄", "note": "HSE06's, DD-r²SCAN's and HISS's rest on an extended curve.", "DD-r²SCAN": 0.02}, {"member": "La_Hf in hafnon, HfSiO₄", "note": "HSE06's, DD-r²SCAN's and HISS's rest on an extended curve.", "DD-r²SCAN": 0.01}]}]}